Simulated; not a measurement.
{"formula": "InN", "crystal": "InN", "space_group": "P6_3mc", "property": "how much a point defect lowers the lattice thermal conductivity", "of": {"defect": "P on N's site", "site": "2b (0.3333, 0.6667, 0.3772)", "charge": 0, "unpaired_electrons": 0, "guest's_distance_from_that_site_in_r²SCAN_Å": 0.03, "masses_amu": {"P": 31.0, "N": 14.0}, "1e20_per_cm3_as_percent_of_the_atoms": 0.16}, "series": ["Defects on N's site in InN, at a charge of 0, as scatterers of heat", "P on N's site in InN, at each charge, as a scatterer of heat", "P on N's site in different crystals, at a charge of 0, as a scatterer of heat"], "method": {"programs": "VASP 6.6.1 for the forces, phono3py 4.13 for three-phonon scattering and the Boltzmann equation, FourPhonon 1.3 for four-phonon scattering, and our own scripts for the sum over the three lowest branches, isotope scattering (by Tamura's formula), relaxations, force constants and T-matrix", "steps": ["The defect's spin and starting structure were taken from a separate search of ours in VASP, among several structures. By that search's energies in r²SCAN, set against HSE06's band edges, this is its stable charge for Fermi levels from 0 to 0.68 eV above the valence-band top, in a gap of 0.68 eV.", "It was relaxed in r²SCAN in supercells of 72 and 192 sites, and from r²SCAN's structure in HSE06 and in PBEsol in 72, each at that method's own lattice constants. Since one k-point can distort a defect in the small supercell, r²SCAN relaxed it there with 3 symmetric ones, and the force that one alone then leaves was taken out of the other two methods' relaxations. Its distances and stretching constants are given for the large supercell in r²SCAN, and for the small one in the other two.", "In each of those, force constants were calculated for the guest and its first neighbours, and for any far-moved or spin-bearing atoms and their neighbours, by moves of ±0.02 Å, with symmetry used for equivalent atoms. In r²SCAN's small supercell that was done for the nearest 18 atoms, out to about the second neighbours, and every method takes the outer ones' part from there. HSE06 and PBEsol take the change from the small supercell to the large one from r²SCAN. Further out, to about 10 Å, the change in the force constants comes from the defect's strain and the pure crystal's third-order constants.", "Each phonon's rate of scattering is the T-matrix's, which holds to all orders for one defect in an endless crystal (after Mingo and others, 2010). It's averaged over the defect's orientations, multiplied by the concentration, and added to the phonon's other rates. A rate that is given for a frequency is a weighted mean over the phonons within about 12% of it, each scaled to it as the fourth power (or within about 20% and as the square, for the pure crystal's). So near a sharp resonance it can be far from the rate at that very frequency. Mass and bonds interfere, so their separate parts don't add up to the whole. A resonance here is a frequency at which one scattering channel's phase shift rises through an odd multiple of π/2, where that channel scatters as strongly as it can. It may be sharp or very broad, and is counted only if the shift goes on by at least 0.1π before it falls back. The shifts are found with the crystal's spectrum smoothed over about 0.2% of its highest frequency, so a resonance that needs a sharper feature of that spectrum, such as a flat band's edge, isn't counted. In 200 tests on coarser grids of frequencies and wavevectors, 96% gave the same result within 3%. In the others the lowest resonance moved by up to 60%, or was found on only one grid.", "The pure crystal was relaxed in each method, at 0 K and with no thermal expansion. HSE06's was relaxed in r²SCAN with the hybrid's change in the forces and stress added, as found in a supercell of 72 atoms.", "Its harmonic force constants come from moving each atom by ±0.02 Å, in r²SCAN in a supercell of 192 atoms. HSE06's and PBEsol's are those, plus the method's own difference from r²SCAN in 72 atoms. Each supercell has one k-point, away from Γ, and a cutoff of 420 eV. The dipoles' long-range part has VASP's Born charges in PBEsol, and the electronic permittivity in HSE06 from our DFT code. It's multiplied by 1.08 in HSE06 and 0.89 in PBEsol, as fitted to their distant force constants.", "Its third- and fourth-order constants were fitted to the forces in small, randomly shaken supercells, in r²SCAN and in PBEsol. HSE06 has no fit of its own. It takes r²SCAN's, with the third order multiplied by 1.02, the ratio of the two methods' cubic forces in one shaken supercell.", "The conductivity is the lattice's alone, with three-phonon, four-phonon and natural isotope scattering, and is a mean over directions unless one is named. Relaxation times were summed over a mesh of 10,625 wavevectors, except in the three lowest branches, which our own script summed over 6,000 distinct ones that crowd towards Γ. There the three- and four-phonon rates are interpolated, with the three-phonon ones near Γ calculated on meshes two and four times as fine. For longer waves than were calculated, both are taken to fall as the square of the frequency. What the full solution of the Boltzmann equation adds to the relaxation times' result was taken from a mesh of 2,025 wavevectors, and the tunnelling between branches was added."], "known_error": "This method missed our pass mark against measurements at 300 K. For 11 impurities that give few free carriers, r²SCAN's added thermal resistivity is typically off by a factor of 1.6, either way, where the mark was 1.5. The worst three are off by 2.5 to 3, and the conductivity itself typically by 22%. Of 21 pairs of their samples that differ clearly, 15 are in the right order. A twelfth impurity gave no result. The change in the force constants is cut off beyond the nearest atoms, in every method alike. Against r²SCAN's own forces for a frozen sound wave, on ten dopants, that put the bonds' part of the scattering off by about 10% in the middle of the acoustic band, and by a typical factor of 1.5 (2.7 at worst) at the lowest frequencies tested, either way. Against published calculations of 12 defects, r²SCAN's added resistivity is within 40% for nine. For three shallow dopants it's about two to four times smaller than theirs, which we haven't explained."}, "results": {"r²SCAN": {"mean_conductivity_at_300_K_W_per_m_K": {"pure": 114, "1e17 per cm³": 114, "1e18 per cm³": 112, "1e19 per cm³": 103, "1e20 per cm³": 66.1, "1e21 per cm³": 27.0}, "defects_per_cm3_that_lower_it_by": {"a tenth": 1e+19, "half": 1.6e+20}, "with_1e20_defects_per_cm3": {"fall_at_300_K_percent": 42, "added_thermal_resistivity_at_300_K_m_K_per_kW": 6.3, "conductivity_at_300_K_with_part_of_the_scattering_W_per_m_K": {"the change of mass alone": 111, "the change of the bonds alone": 68.4}, "other_conductivities_W_per_m_K": {"across c, at 300 K": {"pure": 111, "with_defects": 64.5}, "along c, at 300 K": {"pure": 120, "with_defects": 69.4}, "at 200 K": {"pure": 196, "with_defects": 94.2}, "at 400 K": {"pure": 78.2, "with_defects": 51.0}, "at 600 K": {"pure": 46.4, "with_defects": 34.5}, "with boundaries that limit free paths to 20 nm, at 300 K": {"pure": 12.7, "with_defects": 10.3}, "with boundaries that limit free paths to 100 nm, at 300 K": {"pure": 35.3, "with_defects": 23.3}, "with boundaries that limit free paths to 1000 nm, at 300 K": {"pure": 80.0, "with_defects": 45.0}}, "below_which_half_of_the_heat_is_carried_by_relaxation_times_at_300_K": {"frequency_THz": {"pure": 2.7}, "free_path_nm": {"pure": 260}}, "mean_scattering_rates_of_phonons_at_300_K_per_ns": {"0.5 THz": {"by_the_defects": 0.0094, "by_their_mass_alone": 0.00044, "by_their_bonds_alone": 0.0086, "in_the_pure_crystal": 1.4}, "1 THz": {"by_the_defects": 0.24, "by_their_mass_alone": 0.0069, "by_their_bonds_alone": 0.2, "in_the_pure_crystal": 3.0}, "1.5 THz": {"by_the_defects": 2.6, "by_their_mass_alone": 0.035, "by_their_bonds_alone": 2.0, "in_the_pure_crystal": 5.3}, "2 THz": {"by_the_defects": 30, "by_their_mass_alone": 0.12, "by_their_bonds_alone": 20, "in_the_pure_crystal": 11}, "3 THz": {"by_the_defects": 45, "by_their_mass_alone": 0.74, "by_their_bonds_alone": 44, "in_the_pure_crystal": 38}, "4 THz": {"by_the_defects": 34, "by_their_mass_alone": 0.48, "by_their_bonds_alone": 32, "in_the_pure_crystal": 25}}}, "lowest_resonance": {"frequency_THz": 2.3}, "the_guest's_neighbours": [{"to": "3 In", "distance_Å": 2.43, "stretching_constant_eV_per_Å2": 8.7}, {"to": "1 In", "distance_Å": 2.45, "stretching_constant_eV_per_Å2": 8.0}], "N's_neighbours_in_the_pure_crystal": [{"to": "3 In", "distance_Å": 2.16, "stretching_constant_eV_per_Å2": 7.0}, {"to": "1 In", "distance_Å": 2.17, "stretching_constant_eV_per_Å2": 6.5}], "principal_stiffnesses_against_moving_that_atom_alone_eV_per_Å2": {"P": [14.4, 14.6, 14.6], "N in the pure crystal": [13.3, 14.0, 14.0]}}, "HSE06": {"mean_conductivity_at_300_K_W_per_m_K": {"pure": 128, "1e17 per cm³": 128, "1e18 per cm³": 126, "1e19 per cm³": 115, "1e20 per cm³": 73.3, "1e21 per cm³": 30.0}, "defects_per_cm3_that_lower_it_by": {"a tenth": 9.7e+18, "half": 1.5e+20}, "with_1e20_defects_per_cm3": {"fall_at_300_K_percent": 43, "added_thermal_resistivity_at_300_K_m_K_per_kW": 5.8, "conductivity_at_300_K_with_part_of_the_scattering_W_per_m_K": {"the change of mass alone": 125, "the change of the bonds alone": 75.8}, "other_conductivities_W_per_m_K": {"across c, at 300 K": {"pure": 126, "with_defects": 72.0}, "along c, at 300 K": {"pure": 132, "with_defects": 75.9}, "at 200 K": {"pure": 221, "with_defects": 105}, "at 400 K": {"pure": 87.6, "with_defects": 56.5}, "at 600 K": {"pure": 52.0, "with_defects": 38.4}, "with boundaries that limit free paths to 20 nm, at 300 K": {"pure": 13.3, "with_defects": 10.7}, "with boundaries that limit free paths to 100 nm, at 300 K": {"pure": 37.6, "with_defects": 24.6}, "with boundaries that limit free paths to 1000 nm, at 300 K": {"pure": 87.7, "with_defects": 48.3}}, "below_which_half_of_the_heat_is_carried_by_relaxation_times_at_300_K": {"frequency_THz": {"pure": 2.8}, "free_path_nm": {"pure": 280}}, "mean_scattering_rates_of_phonons_at_300_K_per_ns": {"0.5 THz": {"by_the_defects": 0.0087, "by_their_mass_alone": 0.00039, "by_their_bonds_alone": 0.008, "in_the_pure_crystal": 1.1}, "1 THz": {"by_the_defects": 0.2, "by_their_mass_alone": 0.0061, "by_their_bonds_alone": 0.18, "in_the_pure_crystal": 2.6}, "1.5 THz": {"by_the_defects": 2.0, "by_their_mass_alone": 0.031, "by_their_bonds_alone": 1.6, "in_the_pure_crystal": 4.8}, "2 THz": {"by_the_defects": 20, "by_their_mass_alone": 0.1, "by_their_bonds_alone": 14, "in_the_pure_crystal": 9.6}, "3 THz": {"by_the_defects": 47, "by_their_mass_alone": 0.76, "by_their_bonds_alone": 46, "in_the_pure_crystal": 38}, "4 THz": {"by_the_defects": 36, "by_their_mass_alone": 0.5, "by_their_bonds_alone": 35, "in_the_pure_crystal": 25}}}, "lowest_resonance": {"frequency_THz": 2.4}, "the_guest's_neighbours": [{"to": "3 In", "distance_Å": 2.41, "stretching_constant_eV_per_Å2": 9.5}, {"to": "1 In", "distance_Å": 2.44, "stretching_constant_eV_per_Å2": 8.4}], "N's_neighbours_in_the_pure_crystal": [{"to": "4 In", "distance_Å": 2.16, "stretching_constant_eV_per_Å2": 6.9}], "principal_stiffnesses_against_moving_that_atom_alone_eV_per_Å2": {"P": [14.8, 15.1, 15.1], "N in the pure crystal": [13.9, 14.6, 14.6]}}, "PBEsol": {"mean_conductivity_at_300_K_W_per_m_K": {"pure": 109, "1e17 per cm³": 109, "1e18 per cm³": 107, "1e19 per cm³": 97.1, "1e20 per cm³": 61.8, "1e21 per cm³": 24.8}, "defects_per_cm3_that_lower_it_by": {"a tenth": 9.3e+18, "half": 1.5e+20}, "with_1e20_defects_per_cm3": {"fall_at_300_K_percent": 43, "added_thermal_resistivity_at_300_K_m_K_per_kW": 7.0, "conductivity_at_300_K_with_part_of_the_scattering_W_per_m_K": {"the change of mass alone": 106, "the change of the bonds alone": 63.8}, "other_conductivities_W_per_m_K": {"across c, at 300 K": {"pure": 106, "with_defects": 60.2}, "along c, at 300 K": {"pure": 115, "with_defects": 65.2}, "at 200 K": {"pure": 188, "with_defects": 87.8}, "at 400 K": {"pure": 74.4, "with_defects": 47.6}, "at 600 K": {"pure": 43.9, "with_defects": 32.3}, "with boundaries that limit free paths to 20 nm, at 300 K": {"pure": 12.3, "with_defects": 9.83}, "with boundaries that limit free paths to 100 nm, at 300 K": {"pure": 33.9, "with_defects": 22.1}, "with boundaries that limit free paths to 1000 nm, at 300 K": {"pure": 76.4, "with_defects": 42.3}}, "below_which_half_of_the_heat_is_carried_by_relaxation_times_at_300_K": {"frequency_THz": {"pure": 2.6}, "free_path_nm": {"pure": 280}}, "mean_scattering_rates_of_phonons_at_300_K_per_ns": {"0.5 THz": {"by_the_defects": 0.013, "by_their_mass_alone": 0.00047, "by_their_bonds_alone": 0.012, "in_the_pure_crystal": 1.4}, "1 THz": {"by_the_defects": 0.34, "by_their_mass_alone": 0.0074, "by_their_bonds_alone": 0.29, "in_the_pure_crystal": 3.1}, "1.5 THz": {"by_the_defects": 4.0, "by_their_mass_alone": 0.038, "by_their_bonds_alone": 3.0, "in_the_pure_crystal": 5.5}, "2 THz": {"by_the_defects": 56, "by_their_mass_alone": 0.14, "by_their_bonds_alone": 37, "in_the_pure_crystal": 11}, "3 THz": {"by_the_defects": 45, "by_their_mass_alone": 0.69, "by_their_bonds_alone": 44, "in_the_pure_crystal": 37}, "4 THz": {"by_the_defects": 33, "by_their_mass_alone": 0.44, "by_their_bonds_alone": 32, "in_the_pure_crystal": 23}}}, "lowest_resonance": {"frequency_THz": 2.2}, "the_guest's_neighbours": [{"to": "3 In", "distance_Å": 2.41, "stretching_constant_eV_per_Å2": 9.1}, {"to": "1 In", "distance_Å": 2.44, "stretching_constant_eV_per_Å2": 8.1}], "N's_neighbours_in_the_pure_crystal": [{"to": "4 In", "distance_Å": 2.16, "stretching_constant_eV_per_Å2": 6.8}], "principal_stiffnesses_against_moving_that_atom_alone_eV_per_Å2": {"P": [13.8, 14.0, 14.0], "N in the pure crystal": [12.9, 13.5, 13.5]}}}, "agreement": "At 300 K, 1e20 of these defects per cm³ lower the mean conductivity by 42% in r²SCAN, 43% in HSE06 and 43% in PBEsol. So the methods agree closely on the added resistivity, whose largest value is 1.20 times the smallest. Beside that of the N that it replaces, the guest's mean stiffness is 6% higher in r²SCAN, 5% higher in HSE06 and 5% higher in PBEsol. In every method the change of the bonds alone scatters more than that of mass. The lowest resonance is at 2.3 THz in r²SCAN, 2.4 THz in HSE06 and 2.2 THz in PBEsol.", "structure": {"host": {"cell_in_Å": {"r²SCAN": {"a": 3.552, "c": 5.729}, "HSE06": {"a": 3.541, "c": 5.712}, "PBEsol": {"a": 3.538, "c": 5.716}}, "sites_in_r²SCAN": [["In", "2b", 0.3333, 0.6667, -0.0022], ["N", "2b", 0.3333, 0.6667, 0.3772]], "starting_structure": "a measured one from the Crystallography Open Database"}, "the_guest's_place_in_r²SCAN_as_fractions_of_the_cell": [0.333, 0.666, 0.373], "nearby_atoms_in_r²SCAN_in_Å_from_the_guest_with_x_along_a_and_y_in_the_plane_of_a_and_b": [["P", 0.0, 0.0, 0.0], ["In", 1.98, -1.14, 0.81], ["In", 0.0, 2.29, 0.81], ["In", -1.98, -1.14, 0.81], ["In", 0.0, 0.0, -2.45], ["In", 0.0, 0.0, 3.54], ["N", 1.82, -1.05, -2.93], ["N", 0.0, 2.1, -2.93], ["N", -1.82, -1.05, -2.93], ["N", -1.81, 3.14, 0.02], ["N", 1.81, -3.14, 0.02], ["N", -3.62, 0.0, 0.02], ["N", -1.81, -3.14, 0.02], ["N", 1.82, -1.05, 2.97], ["N", 0.0, 2.1, 2.96], ["N", 3.63, 0.0, 0.02], ["N", 1.81, 3.14, 0.02], ["N", -1.81, -1.05, 2.97]]}, "notes": {"on all the methods": ["These values are for this defect alone, spread at random, with no clusters or precipitates. The higher concentrations may be far more than the crystal can dissolve.", "Spin–orbit coupling is left out.", "In r²SCAN, the added resistivity at 1e20 per cm³ changes by 1.8% without the finest mesh of wavevectors, by relaxation times, and by 6.3% if the second neighbours' own force constants come from the strain alone.", "The pure crystal's band gap closes, or nearly so, at Γ in PBEsol. The supercells' k-points avoid Γ, and have a gap.", "The pure crystal's own force constants and scattering rates were calculated once beforehand, in 780 core-hours, which the runs below leave out."]}, "run_times": ["r²SCAN relaxation in VASP, 2 runs (72 to 192 atoms): 906 to 2,786 s each on 32 vCPUs (AMD EPYC, Intel Xeon).", "r²SCAN relaxation in VASP (72 atoms): 269 s on 16 vCPUs (AMD EPYC).", "r²SCAN force constants in VASP, 3 runs (72 atoms): 992 to 2,267 s each on 16 vCPUs (AMD EPYC, Intel Xeon).", "the change in the force constants, and the supercell's stability, 4 runs: 1 to 2 s each on 4 vCPUs (AMD EPYC, Intel Xeon).", "r²SCAN force constants in VASP, 3 runs (192 atoms): 3,813 to 4,365 s each on 32 vCPUs (AMD EPYC).", "the T-matrix, and the Boltzmann equation in phono3py, 3 runs: 176 to 280 s each on 16 vCPUs (AMD EPYC, Intel Xeon).", "the scattering's phase shifts, for any resonances, 3 runs: 60 to 81 s each on 16 vCPUs (AMD EPYC).", "HSE06 relaxation in VASP (72 atoms): 910 s on 32 vCPUs (Intel Xeon).", "HSE06 force constants in VASP, 3 runs (72 atoms): 1,886 to 2,027 s each on 32 vCPUs (AMD EPYC, Intel Xeon).", "PBEsol relaxation in VASP (72 atoms): 151 s on 16 vCPUs (AMD EPYC).", "PBEsol force constants in VASP (72 atoms): 924 s on 16 vCPUs (Intel Xeon)."]}